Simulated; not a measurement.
{"formula": "Mg3Te2Se", "space_group": "Cc", "property": "electric field gradients and quadrupole couplings", "method": {"name": "r²SCAN+rVV10", "program": "dft", "known_error": "In our tests on 74 crystals, 83 quadrupole couplings of various elements lay typically 10% from the measured ones, and within 25% four times in five, though small ones can be far off."}, "notes": ["The gradients are for atoms at rest. Vzz is the tensor's principal value of largest size. A coupling is the size of eQVzz/h, for the isotope's tabulated quadrupole moment Q (Stone, IAEA, INDC(NDS)-0833, 2021). A site's number counts its element's sites in the structure's order.", "Spin–orbit coupling is left out, which can move the gradients at and beside Te. In our tests it moved some heavy elements' by next to nothing, and Bi's in Bi₂Se₃ by over half.", "The remaining notes are on the crystal's structure and ground state.", "The gap in r²SCAN+rVV10 is typically 20 to 30% too narrow, by our tests.", "With spin–orbit coupling a gap in r²SCAN+rVV10 is usually too narrow, so it needn't be nearer the real one than the gap without."], "structure": {"cell": {"a": 7.672, "b": 13.303, "c": 7.659, "beta": 109.33}, "sites": [["Mg", "4a", 0, 0.0734, 0], ["Mg", "4a", 0.0055, 0.239, 0.5227], ["Mg", "4a", 0.0303, 0.416, 0.0232], ["Te", "4a", 0.3852, 0.0843, 0.1395], ["Te", "4a", 0.3876, 0.2541, 0.6393], ["Se", "4a", 0.3869, 0.4202, 0.1407]], "relaxed_in": "r²SCAN+rVV10", "starting_structure": "a calculated one from the Alexandria database"}, "values": {"sites": {"Mg1": {"Vzz_1e21_V_per_m2": -0.35, "asymmetry": 0.75, "Vzz_axis": "at 31° to its shortest bond (to Se)", "isotope": "25Mg", "quadrupole_coupling_size_MHz": 1.7, "highest_NQR_line_MHz": 0.469}, "Mg2": {"Vzz_1e21_V_per_m2": -0.33, "asymmetry": 0.14, "Vzz_axis": "towards a neighbouring Se", "isotope": "25Mg", "quadrupole_coupling_size_MHz": 1.59, "highest_NQR_line_MHz": 0.475}, "Mg3": {"Vzz_1e21_V_per_m2": -0.3, "asymmetry": 0.48, "Vzz_axis": "towards a neighbouring Se", "isotope": "25Mg", "quadrupole_coupling_size_MHz": 1.47, "highest_NQR_line_MHz": 0.423}, "Te1": {"Vzz_1e21_V_per_m2": -4.06, "asymmetry": 0.43}, "Te2": {"Vzz_1e21_V_per_m2": -2.41, "asymmetry": 0.48}, "Se": {"Vzz_1e21_V_per_m2": 1.5, "asymmetry": 0.28}}}, "ground_state": {"method": "r²SCAN+rVV10", "program": "dft", "energy_above_hull_meV_per_atom": 18, "magnetic_order": "none"}, "run_times": {"this_property": ["r²SCAN+rVV10 single point with electric field gradients (12 atoms, 5×5×5 k-mesh): 11 s on 16 vCPUs (AMD EPYC)."]}}